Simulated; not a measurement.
{"formula": "K3Ca2NpSe6", "space_group": "C2/m", "property": "Mössbauer parameters", "of": {"nucleus": "237Np"}, "method": {"name": "r²SCAN+rVV10", "program": "dft", "known_error": "In our tests its isomer shifts missed 6 measured ones by 6 mm/s on average, of a range of 92."}, "notes": ["The parameters are for atoms at rest. They are calculated with harder PAW data than usual. Velocities are for the γ ray of 59.54 keV. The coupling is eQVzz, for the ground level's tabulated quadrupole moment Q of +3886 mb (Stone, IAEA, INDC(NDS)-0833, 2021).", "The isomer shift is against NpAl₂, from the density at the nucleus by a straight line that is fitted to the measured shifts of 6 sites. So few sites, of which only one is in a metal, make the known error itself unsure. The one of Np(VI) was missed by 16 mm/s when it was left out of the fit. We haven't compared this nucleus's calculated couplings with measured ones.", "Spin–orbit coupling is left out, which can move the gradients at and beside Np. In our tests it moved some heavy elements' by next to nothing, and Bi's in Bi₂Se₃ by over half.", "The gradients are those of the magnetic state, whose order, uneven filling of the orbitals or slight distortion can give a site a gradient or an asymmetry that the structure's symmetry forbids.", "The remaining notes are on the crystal's structure and ground state.", "A partly filled 5f shell has several states in r²SCAN, and a calculation can end in one that is up to 0.1 eV per atom above the lowest, with another gap and another ranking of the magnetic orders.", "The ground state's moments on neptunium are the spins alone, without the orbital moments that spin–orbit coupling brings. The real moments on neptunium, and their order, may be quite different, or they may vanish.", "r²SCAN puts the filled 5f levels of neptunium too high and the empty ones too low, so the real gap may be much wider than r²SCAN's.", "r²SCAN+rVV10 can choose the wrong magnetic order, or give one to a crystal that really has none."], "structure": {"cell": {"a": 7.295, "b": 12.642, "c": 7.943, "beta": 107.83}, "sites": [["K", "2a", 0, 0, 0], ["K", "4g", 0, 0.3277, 0], ["Ca", "4h", 0, 0.1663, 0.5], ["Np", "2d", 0, 0.5, 0.5], ["Se", "4i", 0.2575, 0, 0.7096], ["Se", "8j", 0.2265, 0.3428, 0.7084]], "relaxed_in": "r²SCAN+rVV10", "starting_structure": "a calculated one from the Alexandria database"}, "values": {"sites": {"Np": {"isomer_shift_mm_per_s": -13, "quadrupole_coupling_mm_per_s": null}}}, "ground_state": {"method": "r²SCAN+rVV10", "program": "dft", "energy_above_hull_meV_per_atom": 24, "magnetic_order": "antiferromagnetic"}, "notes_on_the_results": {"notes": ["At Np the calculation gives a quadrupole coupling eQVzz of +14.34 mm/s, from Vzz = +7.33 at 55° to its shortest bond (to Se) and η = 0.15, with Vzz in 10²¹ V/m².", "No quadrupole coupling is given as a value, since the f shell may be partly filled, and this calculation can't be relied on for which of its orbitals are filled.", "No hyperfine field is given, since at Np it usually comes mostly from the 5f electrons' orbital moment, which needs spin–orbit coupling."]}, "run_times": {"this_property": ["r²SCAN+rVV10 single point with electric field gradients (24 atoms, 75 k-points, spin-polarised, 800 eV cutoff): 6.4 min on 16 vCPUs (AMD EPYC)."]}}